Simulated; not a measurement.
{"formula": "Y6Mg5Zn", "space_group": "Cmmm", "property": "plasma frequency and Fermi velocity", "method": {"name": "r²SCAN", "program": "The DFT code and BoltzTraP2 26.3.1", "known_error": "In our tests on 28 metals, its plasma frequencies missed the measured ones by 13% in the median and were mostly too high, most of all in the magnets Fe and FeSn, at 1.7 and 2.6 times the measured."}, "notes": ["BoltzTraP2 interpolated the bands from 1881 irreducible k-points. The sums over the Fermi surface are at 300 K, without spin–orbit coupling. The plasma frequency is Drude's, unscreened. All electrons are taken to have one mean free path λ, which isn't calculated. Correlations that make electrons heavier are left out."], "structure": {"cell": {"a": 5.324, "b": 16.002, "c": 7.56}, "sites": [["Y", "4k", 0, 0, 0.262], ["Y", "8n", 0, 0.3395, 0.2565], ["Mg", "2b", 0.5, 0, 0], ["Mg", "4i", 0, 0.1693, 0], ["Mg", "4j", 0, 0.1734, 0.5], ["Zn", "2c", 0.5, 0, 0.5]], "relaxed_in": "r²SCAN", "starting_structure": "a calculated one from the Alexandria database"}, "values": {"plasma_frequency_eV": 3.0, "rms_fermi_velocity_1e5_m_per_s": 2.85, "resistivity_times_mean_free_path_1e-16_ohm_m2": 17.1, "lowest_plasma_frequency_eV": 2.92, "highest_plasma_frequency_eV": 3.09, "resistivity_times_mean_free_path_along_best_axis_1e-16_ohm_m2": 15.9, "resistivity_times_mean_free_path_along_worst_axis_1e-16_ohm_m2": 18.9}, "ground_state": {"method": "r²SCAN", "program": "dft", "energy_above_hull_meV_per_atom": 14, "magnetic_order": "none"}, "notes_on_the_results": {"notes": ["The plasma frequency is 3.09 eV along a, 3.00 along b and 2.92 along c, with a root mean square of 3.00. On their own k-mesh, these sums have 1.14 states per eV and atom at the Fermi level.", "The resistivity times λ is 15.9 × 10⁻¹⁶ Ω m² along a, 16.8 along b and 18.9 along c, with a harmonic mean of 17.1."]}, "run_times": {"this_property": ["r²SCAN single point with band energies, 9 runs (12 atoms, 144 k-points): from 11 s (bands at 50 k-points) to 64 s (bands at 1,881 k-points) on 16 vCPUs (AMD EPYC), summing to 3.5 min.", "BoltzTraP2, band interpolation and Boltzmann transport, 5 runs (12 atoms, 9 bands): from 3 s (50 irreducible k-points) to 15 s (1,881 irreducible k-points) on 4 vCPUs (AMD EPYC), summing to 31 s.", "Together these used 58 vCPU-minutes."]}}